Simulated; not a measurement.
{"property": "binding energies and charge levels of a defect pair", "host": "β-Si₃N₄", "formula": "Si3N4", "space_group": "P6_3/m", "defect": "B on a site of Si next to O on a site of N", "symbol": "B_Si–O_N", "method": "The defects' values and the gaps are calculated by DFT, and not measured. The main ones are the hybrid HSE06's, with PBE0's and r²SCAN's beside them where those were obtained. The program is the DFT code, a plane-wave PAW code, at 420 eV, with one mean-value k-point in each supercell. In every functional the cell is held at r²SCAN's lattice, and the host's sites and the distances between them are r²SCAN's. At each charge r²SCAN relaxed many starts in the small cell (sites, bonds made or broken, spins and random moves), and the best of those in the main cell. HSE06 then relaxed the best few at the charges that might be stable, with further starts where a carrier might settle on one atom. PBE0, whose gap is wider, relaxed HSE06's lowest states again. Charged cells have Kumagai and Oba's correction (Phys. Rev. B 89, 195205), by our own code, with the static permittivity. Band edges are the perfect crystal's in the same functional, a hybrid's from a coarse mesh plus r²SCAN's change to a fine one, and they aren't shifted to the measured gap. As a check of the size, r²SCAN's lowest structures were relaxed again in the large cell. There is no spin–orbit coupling, dispersion term or vibrational energy. Each run's spin is collinear and fixed. Open shells with no net spin were tried only on dangling bonds in a covalent crystal, or where some moments had turned over by themselves. Holes on separate anions were mostly tried only with parallel spins, so their net spin is undecided.", "known_error": "Against 60 measured levels of pairs, most of them in Si and none a deep one in an oxide, this method's HSE06 missed by 0.09 eV on average and by at most 0.42, so close levels or spins may be in the wrong order, and 14 of the 60 came out metastable or at or beyond a band's edge. Against 18 measured binding energies HSE06 missed by 0.21 eV on average and by at most 0.74, nearly always binding too strongly. Other functionals' values weren't checked against measurements. Levels in wide-gap oxides and nitrides are probably less sure, since they move with the share of exact exchange. The large cell moved about 95% of r²SCAN's levels and bindings by 0.09 eV or less, though it tends to move a layered host's further. Searching 61 defects again, with three times the random moves, found a lower state in HSE06 for 5 of them, by 0.2 to 0.5 eV, and at 7 of 183 stable charges.", "definitions": "The two parts are nearest neighbours of their kinds of site, and an interstitial lies beside its partner or on an atom beside it. A binding energy is the separate parts' energy less the pair's, so it's positive where they attract. At a fixed charge the parts share it in the cheapest way that their counted states allow, which may leave a hole (h⁺) or an electron (e⁻) to the crystal. At a given Fermi level each has its own stable charge, and electrons come and go at that level. A neutral defect is the lowest of its neutral state and its charged ones with their carriers given to the crystal, at the band's edge or self-trapped. Each charge has the lowest sites, shape and spin that were found for it, so a level may join states on unlike sites. Levels are thermodynamic. Stable charges, structures and unlabelled values are HSE06's. A level at or just beyond an edge is of a localised state, and may lie inside the real gap, above all where HSE06's is too narrow. Another functional's values are for the same charges, from its own valence band, and may lie outside its own gap. They're left out where no such state was obtained in it, or its lowest isn't counted. A state isn't counted if a carrier has over 30% of its weight spread on the far half of the atoms, so shallow, hydrogen-like levels are missing, and such a donor or acceptor shows as charged across the gap. Nor is one in which the host breaks down at an extreme charge, by joining its anions with more holes than the parts bring or by further atoms leaving their sites, though most that have a milder charge's shape do count, as do most pairs with v_O at +2. Such states weren't searched in full. A state's energy is its cell's less the perfect cell's, with its electrons exchanged at the valence band's top and no reservoir for its atoms. Its nearest atoms are in Å from its middle. An atom's moment is the spin in its share of the cell, which can be a neighbour's dangling bond's. A small v is a vacancy.", "notes_with_values_in_HSE06_unless_they_name_another_method": ["Some of these results are doubtful; see the notes after them."], "band_gap_eV": {"HSE06": 5.78, "PBE0": 6.54, "r2SCAN": 4.99}, "binding_energies": {"at_fixed_charge": [{"reaction": "B_Si(-1) + O_N(+1) → B_Si–O_N(0)", "binding_eV": {"HSE06": 1.91, "PBE0": 1.92, "r2SCAN": 1.92, "r2SCAN_in_the_large_cell": 1.91}}, {"reaction": "B_Si(-1) + O_N(-1) → B_Si–O_N(-2)", "binding_eV": {"HSE06": -0.36, "PBE0": -0.36, "r2SCAN": -0.39, "r2SCAN_in_the_large_cell": -0.4}}], "by_fermi_level_in_HSE06": [{"fermi_level": "the valence band's top", "reaction": "B_Si(0) + O_N(+1) + e⁻ → B_Si–O_N(0)", "binding_eV": {"HSE06": 1.11}}, {"fermi_level": "mid-gap", "reaction": "B_Si(-1) + O_N(+1) → B_Si–O_N(0)", "binding_eV": {"HSE06": 1.91}}, {"fermi_level": "the conduction band's bottom", "reaction": "B_Si(-1) + O_N(-3) → B_Si–O_N(-2) + 2 e⁻", "binding_eV": {"HSE06": -1.54}}], "between_neutral_defects_in_HSE06": {"binding_eV": {"HSE06": 5.25}, "with_their_carriers_in_the_crystal": []}, "further_apart_in_r2SCAN": {"charge": 0, "about": "Some pairings beyond nearest neighbours, on the nearest pair's kinds of site, each relaxed once at its spin, with no search. A negative energy means that it's bound more strongly.", "pairings": [{"sites_apart_Å": 3.38, "energy_above_the_nearest_pair_eV": {"r2SCAN": 1.36}}, {"sites_apart_Å": 3.91, "energy_above_the_nearest_pair_eV": {"r2SCAN": 1.39}}]}}, "stable_charges_in_HSE06": [0, -2], "charge_transition_levels": [{"transition": "(0/-2)", "above_valence_band_eV": {"HSE06": 5.09, "PBE0": 5.48, "r2SCAN": 4.47, "r2SCAN_in_the_large_cell": 4.47}, "below_conduction_band_in_HSE06_eV": 0.69}], "levels_of_metastable_charges_between": [{"transition": "(0/-1)", "above_valence_band_eV": {"HSE06": 5.62, "r2SCAN": 4.89}, "below_conduction_band_in_HSE06_eV": 0.16}, {"transition": "(-1/-2)", "above_valence_band_eV": {"HSE06": 4.55, "r2SCAN": 4.06}, "below_conduction_band_in_HSE06_eV": 1.22}], "parts_alone": {"B_Si": {"stable_charges_in_HSE06": [0, -1], "charge_transition_levels": [{"transition": "(0/-1)", "above_valence_band_eV": {"HSE06": 0.81, "PBE0": 1.18, "r2SCAN": 0.34, "r2SCAN_in_the_large_cell": 0.33}, "below_conduction_band_in_HSE06_eV": 4.97}]}, "O_N": {"stable_charges_in_HSE06": [1, -1, -3], "charge_transition_levels": [{"transition": "(+1/-1)", "above_valence_band_eV": {"HSE06": 3.95, "PBE0": 4.34, "r2SCAN": 3.32, "r2SCAN_in_the_large_cell": 3.32}, "below_conduction_band_in_HSE06_eV": 1.83}, {"transition": "(-1/-3)", "above_valence_band_eV": {"HSE06": 5.18, "PBE0": 5.57, "r2SCAN": 4.53, "r2SCAN_in_the_large_cell": 4.54}, "below_conduction_band_in_HSE06_eV": 0.59}], "levels_of_metastable_charges_between": [{"transition": "(+1/0)", "above_valence_band_eV": {"HSE06": 4.14, "PBE0": 4.53, "r2SCAN": 3.44, "r2SCAN_in_the_large_cell": 3.43}, "below_conduction_band_in_HSE06_eV": 1.63}, {"transition": "(0/-1)", "above_valence_band_eV": {"HSE06": 3.75, "PBE0": 4.14, "r2SCAN": 3.21, "r2SCAN_in_the_large_cell": 3.21}, "below_conduction_band_in_HSE06_eV": 2.02}, {"transition": "(-2/-3)", "above_valence_band_eV": {"HSE06": 4.42, "r2SCAN": 3.74}, "below_conduction_band_in_HSE06_eV": 1.36}]}}, "states": [{"method": "HSE06", "charge": 0, "stable_for_fermi_levels_eV": [0.0, 5.09], "net_spin_μB": 0, "structure": "One B lies 0.62 Å from a 4-fold site of Si, with 3 N at 1.47 to 1.50 Å. One O lies on a 3-fold site of N, with 2 Si at 1.64 to 1.65 Å. Those two atoms are 2.55 Å apart.", "energy_eV": {"HSE06": 297.721}, "of_which_Kumagai_Oba_correction_eV": 0, "nearest_atoms": ["B -1.05 0.73 0.00", "O 1.05 -0.73 0.00", "N -1.91 -0.46 0.00", "N -0.69 1.36 -1.31", "N -0.69 1.36 1.31", "Si 0.71 -2.34 0.00", "Si 2.49 0.06 0.00"], "next_state_found": {"method": "HSE06", "higher_by_eV": {"HSE06": 0.55}, "net_spin_μB": 0, "structure": "One B lies 0.49 Å from a 4-fold site of Si, with 3 N at 1.50 to 1.51 Å. One O lies on a 3-fold site of N, with 2 Si at 1.65 Å. Those two atoms are 2.43 Å apart."}}, {"method": "HSE06", "charge": -1, "stable_for_fermi_levels_eV": null, "net_spin_μB": 1, "structure": "One O lies on a 3-fold site of N, with 2 Si at 1.63 to 1.64 Å. One B lies 0.69 Å from a 4-fold site of Si, with 3 N at 1.52 to 1.55 Å and 1 Si at 2.27 Å. Those two atoms are 2.71 Å apart. Its largest moments, in μB, are 0.48 on B and 0.11 on Si.", "energy_eV": {"HSE06": 303.34}, "of_which_Kumagai_Oba_correction_eV": 0.269}, {"method": "HSE06", "charge": -2, "stable_for_fermi_levels_eV": [5.09, 5.78], "net_spin_μB": 0, "structure": "One B lies on a 4-fold site of Si, with 1 O at 1.44 Å and 3 N at 1.58 to 1.60 Å. One O lies 0.56 Å from a 3-fold site of N, with 1 B at 1.44 Å and 2 Si at 1.81 to 1.92 Å. Those two atoms are 1.44 Å apart. Of the host's other atoms, these have drawn together: Si–Si from 3.05 to 2.38 Å.", "energy_eV": {"HSE06": 307.892}, "of_which_Kumagai_Oba_correction_eV": 0.931, "nearest_atoms": ["B -0.01 -0.42 -0.59", "O 0.01 0.42 0.59", "N -0.03 0.55 -1.83", "N 1.30 -1.31 -0.50", "N -1.32 -1.32 -0.45", "Si -0.19 2.08 1.27", "Si 0.01 0.03 2.46"], "next_state_found": {"method": "HSE06", "higher_by_eV": {"HSE06": 0.04}, "net_spin_μB": 0, "structure": "One Si lies between the sites, with 3 N at 1.83 to 1.90 Å. One O lies on a 3-fold site of N, with 2 Si at 1.63 Å. One B lies on a 4-fold site of Si, with 4 N at 1.56 to 1.65 Å. A 4-fold site of Si is empty, 1.53 Å from the Si, 1.96 Å from the O and 3.09 Å from the B."}}, {"method": "HSE06", "charge": -3, "stable_for_fermi_levels_eV": null, "net_spin_μB": 1, "structure": "One B lies on a 4-fold site of Si, with 1 O at 1.41 Å and 3 N at 1.58 to 1.64 Å. One O lies 0.64 Å from a 3-fold site of N, with 1 B at 1.41 Å, 2 Si at 1.83 to 1.96 Å and 1 N at 2.35 Å. Those two atoms are 1.41 Å apart. Of the host's other atoms, these have drawn together: Si–Si from 3.05 to 2.26 Å. Its largest moments, in μB, are 0.31 on Si and 0.15 on Si.", "energy_eV": {"HSE06": 314.271}, "of_which_Kumagai_Oba_correction_eV": 1.998}, {"method": "HSE06", "charge": -4, "stable_for_fermi_levels_eV": null, "net_spin_μB": 0, "structure": "One B lies on a 4-fold site of Si, with 1 O at 1.45 Å and 3 N at 1.56 to 1.60 Å. One O lies 0.56 Å from a 3-fold site of N, with 1 B at 1.45 Å and 2 Si at 1.82 to 1.90 Å. Those two atoms are 1.45 Å apart. Of the host's other atoms, these have drawn together: Si–Si from 2.91 to 2.41 Å, Si–Si from 3.05 to 2.49 Å, Si–Si from 3.05 to 2.53 Å and Si–Si from 3.05 to 2.37 Å.", "energy_eV": {"HSE06": 320.582}, "of_which_Kumagai_Oba_correction_eV": 3.365}], "search": {"charges_tried": [-4, -3, -2, -1, 0, 1, 2], "r2SCAN_relaxations_in_the_small_cell": 456, "r2SCAN_relaxations_in_the_main_cell": 38, "HSE06_relaxations": 21}, "host_crystal": {"lattice": "relaxed in r²SCAN", "primitive_cell_Å": ["0.0000 0.0000 -2.9056", "3.8027 -6.5865 0.0000", "-7.6055 0.0000 0.0000"], "atoms_Å": ["Si -4.0126 -3.9121 -2.1792", "Si 0.2099 -2.6744 -0.7264", "Si 1.3817 -5.4311 -0.7264", "Si -5.1844 -1.1554 -2.1792", "Si -2.2112 -1.5190 -2.1792", "Si -1.5916 -5.0676 -0.7264", "N -3.8027 -2.1955 -2.1792", "N 0.0000 -4.3910 -0.7264", "N -2.4278 -4.6168 -2.1792", "N -1.3750 -1.9697 -0.7264", "N -4.8211 -4.4109 -0.7264", "N 1.0184 -2.1756 -2.1792", "N 1.4094 -6.3806 -2.1792", "N -5.2121 -0.2059 -0.7264"], "static_permittivity_in_r2SCAN_xx_yy_zz": [7.7, 7.7, 7.7], "supercells": {"small": {"atoms": 84, "nearest_image_Å": 9.6}, "main": {"atoms": 168, "nearest_image_Å": 13.2, "matrix": [[0, 2, 1], [0, 1, -1], [-4, -1, 0]], "k_point": [0.105, -0.188, -0.292]}, "large": {"atoms": 336, "nearest_image_Å": 16.3}}}, "notes_on_the_results": {"notes_with_values_in_HSE06_unless_they_name_another_method": ["O_N(0) has more of the host's atoms off their sites than at +1, so its further carriers may be held by the rearranged host as much as by the defect.", "O_N(-1) has more of the host's atoms off their sites than at +1, so its further carriers may be held by the rearranged host as much as by the defect.", "O_N(-3) has more of the host's atoms off their sites than at +1, so its further carriers may be held by the rearranged host as much as by the defect.", "O_N(-3) has more electrons than such parts usually hold, near the conduction band, so some may be the host's own."]}, "run_times": ["search of many r²SCAN relaxations, four at a time, in the small cell, 11 runs (84 atoms): 615 to 1,435 s each on 16 vCPUs (AMD EPYC).", "r²SCAN relaxation, in the main cell, 41 runs: 36 to 155 s each on 8 vCPUs (AMD EPYC).", "HSE06 band edges, in the primitive cell (14 atoms): 13 s on 32 vCPUs (AMD EPYC).", "r²SCAN band edges, in the primitive cell, 2 runs (14 atoms): 4 to 16 s each on 32 vCPUs (AMD EPYC).", "HSE06 relaxation, in the main cell, 22 runs: 5 to 15 s each on one H100.", "r²SCAN relaxation, in the large cell: 35 s on 32 vCPUs (AMD EPYC).", "r²SCAN relaxation, in the large cell, 2 runs: 5 s each on one H100.", "PBE0 relaxation, in the main cell, 3 runs: 5 s each on one H100.", "PBE0 band edges, in the primitive cell (14 atoms): 11 s on 32 vCPUs (AMD EPYC)."]}